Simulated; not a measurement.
{"formula": "AsN", "space_group": "Cm", "property": "orbital make-up of the electronic states", "method": {"name": "r²SCAN+rVV10, with Löwdin's projections of the states", "program": "our DFT code", "known_error": "In our tests on 61 crystals, our DFT code and VASP agreed within 0.05 eV on a centre and 1 point on a share nine times in ten, but another choice of orbitals often changes a share by 10 to 60% of itself, and typically moves a centre by 0.1 eV, or by 0.3 for an early metal's d and 0.7 for a metal's p."}, "notes": ["Our DFT code projects the states on free atoms' orbitals, made orthogonal by Löwdin's method, and our own script averages over energy, so counts and shares are approximate.", "A shell's centre is the mean energy of the middle 80% of its filled states, over all its element's atoms, and its marks are the means around their 10% and 90% points. Its count includes its share of the bonds, so a formally empty shell has one too.", "What a shell has below the lowest energy that is counted, as in the 2s bands of N, O and F, is left out, so its count can be short.", "Energies are from the valence-band top, and states are counted down to −12 eV, or −17 for As 4s. A shell may have gaps between its marks, so its centre is a mean and needn't be a level. Weight in a distant band can pull a mark far out, and the centre too.", "The shares of the highest filled and the lowest empty state are means over any states that are degenerate with them. Those within 0.3 eV can differ, since a flatter band nearby can outweigh that state.", "The rest of the states lies in shells that aren't named, such as most elements' outer s, or in no orbital, as between the atoms.", "The remaining notes are on the crystal's structure and ground state.", "The gap in r²SCAN+rVV10 is typically 20 to 30% too narrow, by our tests."], "structure": {"cell": {"a": 6.187, "b": 3.564, "c": 9.074, "beta": 109.69}, "sites": [["As", "2a", 0, 0, 0], ["As", "2a", 0.4125, 0, 0.1604], ["N", "2a", 0.1305, 0, 0.6334], ["N", "2a", 0.9724, 0, 0.5319]], "relaxed_in": "r²SCAN+rVV10", "starting_structure": "a calculated one from the Alexandria database"}, "values": {"filled_shells": {"As 4s": {"electrons_per_atom": 1.8, "centre_eV": -9.8, "lower_mark_eV": -13.4, "upper_mark_eV": -3.7}, "As 4p": {"electrons_per_atom": 3.0, "centre_eV": -2.43, "lower_mark_eV": -6.5, "upper_mark_eV": -0.5}, "N 2p": {"electrons_per_atom": 3.0, "centre_eV": -6.58, "lower_mark_eV": -8.5, "upper_mark_eV": -5.3}}, "shares_within_0.3_eV_of_the_valence_band_top_percent": {"As 4p": 86, "As 4s": 9, "N 2p": 1, "the rest": 3}, "shares_within_0.3_eV_of_the_conduction_band_bottom_percent": {"As 4p": 79, "As 4s": 9, "N 2p": 5, "the rest": 7}, "shares_of_the_highest_filled_state_percent": {"As 4p": 98, "the rest": 2}, "shares_of_the_lowest_empty_state_percent": {"As 4p": 79, "As 4s": 9, "N 2p": 6, "the rest": 7}}, "ground_state": {"method": "r²SCAN+rVV10", "program": "our DFT code", "energy_above_hull_meV_per_atom": 23, "magnetic_order": "none"}, "notes_on_the_results": {"notes": ["The remaining notes are on the crystal's structure and ground state.", "The crystal's relaxation began in space group P1 with 4 atoms in the primitive cell, and ended within 0.03 Å of the higher symmetry of space group Cm."]}, "run_times": {"this_property": ["Our DFT code, r²SCAN+rVV10 single point with density of states (4 atoms, 192 k-points, 2,268-point k-mesh for the density of states): 24 s on 16 vCPUs (AMD EPYC)."]}}